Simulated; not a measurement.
{"formula": "NaLi3Fe2Ti2(PO4)6", "space_group": "R3", "property": "magnetic ground state among collinear orders", "method": {"name": "r²SCAN+U (U = 2.5 eV on Fe and 1.4 eV on Ti)", "program": "dft", "known_error": "On oxides and halides with a U in our tests, it told rightly whether a magnet has a net moment or is an antiferromagnet in 158 of 184, missed measured ordered moments by 0.3 μB on average, and gave an order to 10 of 11 that really have none. Its competing phases and elements may have used any of our builds. Put on one zero, their energies agreed within 0.13 meV per atom in nine of ten, but about one magnetic run in fifty ended in another state."}, "notes": ["The moments are spins alone, and a site's is that within a sphere whose radius is about 0.4 of its atom's shortest bond.", "A label such as Fe1 counts that element's sites, in the structure's order.", "In our tests on oxides, the gap in r²SCAN with a U missed measured ones by 0.5 eV on average, and was about as often too wide as too narrow."], "caution": "Some of these results are doubtful; see the notes after them.", "values": {"magnetic_order": "ferrimagnetic", "kind_of_order_is_decided_in_this_method": true, "net_moment_μB_per_formula_unit": 0.0, "site_moments_μB": {"Fe1": 4.09, "Fe2": -4.04, "O3": 0.06, "O4": -0.06, "O7": -0.08, "O8": 0.07}, "list_of_orders": [{"order": "spins opposed in all of the Fe1–Fe2 pairs at 4.88 Å and none at 6.64 Å", "energy_meV_per_magnetic_atom": -1.1}, {"order": "the ground state's order (spins opposed in all of the Fe1–Fe2 pairs at 4.88 Å and all at 6.64 Å)", "energy_meV_per_magnetic_atom": -1.0}, {"order": "spins opposed in 2/3 of the Fe1–Fe2 pairs at 4.88 Å and all at 6.64 Å", "energy_meV_per_magnetic_atom": -0.8}, {"order": "spins opposed in 2/3 of the Fe1–Fe2 pairs at 4.88 Å and none at 6.64 Å", "energy_meV_per_magnetic_atom": -0.7}, {"order": "parallel spins", "energy_meV_per_magnetic_atom": 0}]}, "structure": {"cell": {"a": 8.346, "c": 22.333}, "sites": [["Na", "3a", 0, 0, -0.0005], ["Li", "9b", 0.0304, 0.6406, 0.205], ["Fe", "3a", 0, 0, 0.1414], ["Fe", "3a", 0, 0, 0.8439], ["Ti", "3a", 0, 0, 0.3535], ["Ti", "3a", 0, 0, 0.6415], ["P", "9b", 0.001, 0.7097, 0.7447], ["P", "9b", 0.0009, 0.2852, 0.245], ["O", "9b", -0.0022, 0.8124, 0.6879], ["O", "9b", 0.0396, 0.2077, 0.5842], ["O", "9b", 0.0868, 0.228, 0.1941], ["O", "9b", 0.0937, 0.2274, 0.8997], ["O", "9b", 0.1405, 0.4772, 0.9699], ["O", "9b", 0.1624, 0.694, 0.0701], ["O", "9b", 0.1702, 0.7313, 0.4665], ["O", "9b", 0.1973, 0.7452, 0.7524]], "relaxed_in": "r²SCAN+U (U = 2.5 eV on Fe and 1.4 eV on Ti)", "starting_structure": "a calculated one from the Materials Project"}, "ground_state": {"method": "r²SCAN+U", "program": "dft", "energy_above_hull_meV_per_atom": 12}, "notes_on_the_results": {"notes": ["By their coarse meshes of k-points, the list's energies can be several meV off.", "Its opposed Fe moments are equal, as in an antiferromagnet, and it counts as ferrimagnetic only because no symmetry relates their sites. Spins are opposed in all of the Fe1–Fe2 pairs at 4.88 Å and in all at 6.64 Å.", "This is the lowest state found from nine collinear starts. The list's distances and energies, per Fe, are from rougher runs with fewer k-points, on the structure relaxed from parallel spins. With the full k-points, and relaxed only where that promised a gain, this state lies 1.0 meV per Fe below parallel spins. Relaxing this order promised next to no gain, so its structure is the one to which the parallel start relaxed. The list leaves out further states, from −0.5 up."]}}